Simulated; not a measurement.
{"formula": "SrCaSi", "space_group": "Pnma", "property": "refractive index and optical absorption", "method": {"name": "r²SCAN by independent particles, moved to HSE06's gap, without excitons, local fields, phonons or spin–orbit coupling", "program": "dft", "known_error": "In our tests on 54 crystals with direct gaps over 1.2 eV, it missed the refractive index measured below the gap by 3% on average, while Abbe numbers were about a quarter too high, and absorption near the edge was often only half the measured."}, "structure": {"cell": {"a": 8.096, "b": 4.934, "c": 9.1}, "sites": [["Sr", "4c", 0.0216, 0.25, 0.1793], ["Ca", "4c", 0.1475, 0.25, 0.5744], ["Si", "4c", 0.2681, 0.25, 0.8949]], "relaxed_in": "r²SCAN", "starting_structure": "a measured one from the Crystallography Open Database"}, "values": {"refractive_index_at_long_wavelengths": 3.51, "electronic_permittivity": 12.3, "refractive_index_at_589_nm": 4.3, "refractive_index_at_589_nm_by_polarisation": {"along a": 4.68, "along b": 3.8, "along c": 4.41}, "birefringence_at_long_wavelengths": 0.014, "birefringence_at_589_nm": 0.888, "abbe_number": null, "onset_of_direct_absorption_at_1_per_μm_eV": 0.89, "onset_above_band_gap_eV": 0.04, "onset_of_direct_absorption_at_10_per_μm_eV": 1.7, "direct_absorption_at_589_nm_per_μm": 50, "efficiency_of_an_ideal_solar_cell_0.5_μm_thick_by_direct_absorption_percent": 26.5}, "ground_state": {"method": "r²SCAN", "program": "dft", "energy_above_hull_meV_per_atom": 0, "magnetic_order": "none"}, "notes_on_the_results": {"notes": ["Every transition is moved up by 0.15 eV, which makes the least direct gap 0.86 eV, as in HSE06. That is also its band gap, to within 0.02 eV.", "The transition across r²SCAN's least direct gap, at Γ, is allowed: its Kane energy 2|p|²/m is 2.0 eV, as a mean over polarisations (0.00 along a, 6.1 along b and 0.00 along c). That is summed over the 2 transitions within about 0.03 eV of the lowest.", "Some polarisation reaches 1 per μm at 0.86 eV, and at 1.60 eV all of them do, a spread of 0.74 eV. By axis, it is first reached at 1.22 eV along a, 0.86 eV along b and 1.60 eV along c.", "Up to 8 eV, the mean ε₂, smoothed, has peaks of 20 at 2.2 eV and 3.4 at 6.4 eV.", "Light of 589 nm lies above the direct gap, so the index there is the real part of a complex one, which we haven't tested and which can change fast with the wavelength. The mean index doesn't rise from 656 nm to 486, where it is 4.97 and 3.22, so it has no Abbe number.", "Sunlight (AM1.5G) offers 52.3 mA/cm² above the band gap of 0.85 eV, of which a film 500 nm thick on a mirror, with no reflection at its front, absorbs 50.9. With only the radiative loss of a perfect absorber with that gap, a film's efficiency would be 26.5%.", "The onsets share the error of HSE06's gap. In our tests on 27 semiconductors to which it gave under 1 eV, HSE06 missed the measured gap by 0.2 eV on average.", "The remaining notes are on the crystal's structure and ground state.", "At its size, the gap in r²SCAN is typically 20 to 40% too narrow, by our tests, and can be under half the real one."]}, "run_times": {"this_property": ["HSE06 single point with band energies (12 atoms, 54 k-points, bands at 3 k-points): 1.9 min on 16 vCPUs (AMD EPYC).", "r²SCAN single point with independent-particle optics, 2 runs (12 atoms, 90 k-points): 31 s (1 k-point for the optics, 60 empty bands) and 5.1 min (104 empty bands) on 4 vCPUs.", "Together these used 53 vCPU-minutes."]}}